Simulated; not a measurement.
{"material": "amorphous La₅₂Al₄₈ oxynitride with 29% N", "nominal_atomic_percent": {"Al": 20.78, "La": 22.51, "N": 16.45, "O": 40.26}, "how_its_cells_were_made": "The learned potential PET-MAD-S 1.6 cooled 6 melts of about 98 atoms (starting temperature 3400 to 4200 K) at 76 to 93 K/ps, with its pressure corrected to DFT's, to 45% of their starting temperature, and then to 300 K in a few ps. VASP, in r²SCAN+rVV10 without spin, then relaxed each glass's atoms and volume at 0 K. Springs kept the hot anions from pairing. So fast a quench leaves more disorder than a real glass has, and the composition may really crystallise or unmix.", "cell": "Number 5 of 6. One cell's values scatter about the glass's.", "atoms_in_the_cell": {"Al": 20, "La": 22, "N": 16, "O": 39}, "structure": {"method": "A learned potential's quench, last relaxed in r²SCAN+rVV10 by our DFT code.", "cubic_cell_side_angstrom": 11.264, "positions_angstrom": {"Al": [[11.09, 5.37, 1.44], [8.37, 8.78, 5.26], [1.11, 10.31, 0.5], [4.66, 3.0, 9.94], [3.22, 8.2, 10.28], [11.25, 6.98, 4.5], [9.5, 0.35, 8.59], [2.03, 5.62, 5.2], [5.03, 5.74, 0.4], [10.17, 4.45, 4.6], [1.89, 0.8, 5.87], [4.36, 5.19, 3.45], [3.53, 6.97, 7.67], [7.95, 0.18, 3.37], [6.17, 5.49, 8.78], [8.02, 6.41, 11.09], [2.25, 10.77, 3.75], [3.85, 9.98, 7.62], [0.17, 3.83, 7.09], [3.36, 8.21, 4.85]], "La": [[10.7, 9.56, 3.07], [6.11, 8.53, 1.68], [2.26, 7.54, 2.0], [6.59, 8.78, 8.97], [6.08, 6.59, 5.7], [10.72, 7.89, 10.66], [6.3, 1.11, 8.15], [0.76, 9.03, 6.84], [9.33, 6.41, 7.27], [7.58, 3.25, 5.64], [8.55, 6.39, 2.78], [3.91, 3.31, 6.12], [2.68, 2.93, 2.19], [5.16, 0.43, 4.2], [10.12, 0.72, 5.7], [1.52, 1.51, 9.11], [6.38, 2.99, 1.44], [10.34, 2.37, 2.09], [2.17, 4.84, 10.35], [8.3, 11.18, 0.2], [4.35, 0.22, 0.1], [9.76, 3.59, 9.87]], "N": [[2.97, 1.17, 4.43], [5.09, 4.78, 10.08], [10.12, 8.19, 5.3], [4.33, 4.66, 1.71], [0.22, 5.24, 5.61], [5.92, 1.74, 10.56], [4.26, 7.47, 0.38], [0.62, 3.72, 0.97], [2.84, 4.41, 4.13], [3.41, 8.49, 6.64], [0.82, 10.78, 4.99], [10.92, 7.0, 2.64], [1.75, 7.4, 4.6], [0.69, 3.81, 8.87], [7.75, 6.35, 9.32], [1.55, 10.08, 2.23]], "O": [[1.94, 0.33, 10.99], [9.67, 4.0, 7.38], [7.62, 8.13, 6.72], [1.73, 8.82, 11.04], [5.76, 4.59, 4.42], [7.36, 8.0, 3.98], [8.58, 1.36, 7.41], [10.86, 10.96, 7.71], [5.72, 1.86, 5.96], [3.71, 9.67, 3.92], [8.29, 8.03, 0.59], [8.59, 2.45, 0.7], [10.62, 10.03, 0.39], [2.62, 7.0, 9.14], [3.94, 9.54, 9.35], [6.46, 4.63, 7.23], [10.79, 7.74, 8.4], [10.18, 1.34, 9.86], [4.68, 1.48, 2.06], [6.23, 9.93, 11.09], [8.34, 10.52, 4.83], [4.17, 2.43, 8.32], [10.03, 4.57, 2.83], [9.59, 5.64, 0.3], [5.27, 6.89, 8.03], [9.93, 2.73, 4.66], [7.32, 1.79, 3.61], [8.24, 10.57, 9.2], [1.01, 2.24, 6.54], [4.42, 7.0, 3.9], [3.13, 5.59, 6.64], [6.78, 5.88, 1.01], [0.97, 6.36, 0.41], [6.76, 10.66, 2.38], [2.6, 11.23, 7.31], [8.63, 5.34, 4.98], [9.45, 0.18, 2.51], [5.54, 10.4, 7.4], [3.16, 2.67, 10.81]]}}, "density": {"method": "The volume that VASP's r²SCAN+rVV10 gave after the learned potential's quench.", "known_error": "It was 4% from the measured density (root mean square) in 45 oxide glasses and dense films.", "g_per_cm3": 5.16}, "thermal_conductivity": {"method": "Calculated by the harmonic theory of Allen and Feldman, in r²SCAN+rVV10 without spin, by our plane-wave PAW DFT code. That relaxed the cell's atoms again at its volume, to 0.003 eV/Å, and found its force constants by perturbation theory, at 500 eV and Γ. They were interpolated to 4×4×4 wavevectors, with the long-ranged forces of the Born charges. A mode's diffusivity sums its couplings to the others by the heat flux, and we gave that sum's delta function a Gaussian's standard deviation of 1.1 meV, which is four spacings of the lower half of the modes. The modes have Bose–Einstein statistics, and the structure is frozen at every temperature. Anharmonicity, the long free paths of sound waves, any electrons' heat and a film's interfaces are left out.", "known_error": "It usually reads low, and it failed its check on films. For about 55 bulk oxide glasses at room temperature, it gave a median 0.8 of the measured value, and 0.65 to 1.1 for eight in ten. About a quarter of those were measured as diffusivities, which we multiplied by our own heat capacities. For 19 oxide and nitride films the median was 0.8 too, but that range was 0.5 to 1.6, and it predicted the changes between one laboratory's films no better than assuming none. In–Zn and In–Ga–Zn oxides read 0.45 to 0.75, and no oxide of Hf or Zr could be checked. Other temperatures are nearly unchecked, and the cold values can be much lower still, as Si₃N₄'s was at 100 K.", "at_300_k_w_per_m_k": 0.756, "along_x_y_and_z_at_300_k_w_per_m_k": [0.733, 0.689, 0.845], "by_temperature_w_per_m_k": {"100 K": 0.37, "150 K": 0.52, "200 K": 0.628, "250 K": 0.703, "300 K": 0.756, "400 K": 0.82, "500 K": 0.856, "600 K": 0.877}}, "dielectric_response": {"method": "Perturbation theory in r²SCAN+rVV10 by our DFT code, on a shifted 2×2×2 mesh, with the ions' part from the harmonic modes at Γ. One soft mode can dominate that part in a cell.", "known_error": "These weren't themselves checked against measurements. In 356 oxide cells both constants were a median 2% above those of a method in VASP, whose static constant erred by about 25% against measured oxides. That one was 1.6 to 1.8 times too high for five of nine films with much La or Zr, and only 0.4 to 0.6 of the four highest measured constants, those of Nb₂O₅, SrTa₂O₆, LaLuO₃ and a bismuth borate.", "electronic_dielectric_constant": 4.33, "static_dielectric_constant": 22.7, "mean_born_charges_e": {"Al": 2.5, "La": 3.98, "N": -2.74, "O": -2.4}}, "run_times": ["r²SCAN+rVV10 relaxation, perturbation theory with a field and Allen–Feldman sums in our DFT code (97 atoms): 519 s on 16 vCPUs (AMD EPYC)."]}